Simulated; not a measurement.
{"formula": "MgRhCuGa", "space_group": "Pmmm", "property": "electric field gradients and quadrupole couplings", "method": {"name": "r²SCAN", "program": "dft", "known_error": "In our tests on 74 crystals, 83 quadrupole couplings of various elements lay typically 10% from the measured ones, and within 25% four times in five, though small ones can be far off."}, "notes": ["The gradients are for atoms at rest. Vzz is the tensor's principal value of largest size. A coupling is the size of eQVzz/h, for the isotope's tabulated quadrupole moment Q (Stone, IAEA, INDC(NDS)-0833, 2021)."], "caution": "Some of these results are doubtful; see the notes after them.", "values": {"sites": {"Mg": {"Vzz_1e21_V_per_m2": 1.19, "asymmetry": 0.07, "isotope": "25Mg", "quadrupole_coupling_size_MHz": 5.72, "highest_NQR_line_MHz": 1.71}, "Rh": {"Vzz_1e21_V_per_m2": 1.05, "asymmetry": 0.16}, "Cu": {"Vzz_1e21_V_per_m2": 2.8, "asymmetry": 0.13, "Vzz_axis": "along a", "isotope": "63Cu", "quadrupole_coupling_size_MHz": 14.9, "highest_NQR_line_MHz": 7.46}, "Ga": {"Vzz_1e21_V_per_m2": -7.21, "asymmetry": 0.08, "isotope": "69Ga", "quadrupole_coupling_size_MHz": 29.8, "highest_NQR_line_MHz": 14.9}}}, "structure": {"cell": {"a": 3.06, "b": 4.234, "c": 4.291}, "sites": [["Mg", "1a", 0, 0, 0], ["Rh", "1d", 0.5, 0, 0.5], ["Cu", "1f", 0.5, 0.5, 0], ["Ga", "1g", 0, 0.5, 0.5]], "relaxed_in": "r²SCAN", "starting_structure": "a calculated one from the Alexandria database"}, "ground_state": {"method": "r²SCAN", "program": "dft", "energy_above_hull_meV_per_atom": 106, "magnetic_order": "none"}, "notes_on_the_results": {"notes": ["By Löwdin's projections, Cu's d orbitals hold 9.78 electrons, and dxy + dx²−y² − (dxz + dyz)/2 − dz² is +0.01, with z along the axis of Vzz. These counts move charge from anions to cations, so they compare only between sites with like neighbours, and to about 0.03 electron. A positive imbalance makes Vzz more positive, but uneven p orbitals, which aren't counted, often outweigh it.", "At Mg, Rh and Ga, a coarser mesh of k-points may change the gradient by up to a quarter, or by 0.04 × 10²¹ V/m² where it is small."]}, "run_times": {"this_property": ["r²SCAN single point with electric field gradients, 2 runs (4 atoms): 14 s (6,916 k-points) and 35 s (17,784 k-points) on 16 vCPUs (Intel Xeon).", "r²SCAN single point (4 atoms, 3,630 k-points): 26 s on 4 vCPUs (Intel Xeon).", "Together these used 15 vCPU-minutes."]}}